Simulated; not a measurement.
{"formula": "C9H17B10NO", "space_group": "P-1", "property": "Bader charges", "method": {"name": "r²SCAN+rVV10, with Bader's analysis of the density", "program": "our DFT code", "known_error": "In our tests on over 100 crystals, our DFT code's and VASP's mean charges of an element differed by 0.01 e in the median, and by about 0.3 e at most, in perchlorates, where our DFT code's match a calculation with all the electrons."}, "notes": ["Sites are numbered by element in the order of the structure's list, and are given only where an element's atoms differ by 0.05 e or more.", "A Bader charge is not an oxidation state: in a salt it's usually smaller, and in an alloy it also counts how the atoms share the space.", "Our own script averages the atoms' charges, and gives any maximum of the density on a bond between two like atoms of a non-metal or metalloid to those atoms.", "The remaining notes are on the crystal's structure and ground state.", "In a crystal of molecules, the gap in r²SCAN+rVV10 was typically 35 to 45% narrower than by G₀W₀ in our tests."], "values": {"mean_charges_e": {"C": -0.1, "H": -0.29, "B": 0.84, "O": -1.21, "N": -1.32}, "charges_of_unlike_sites_e": {"C1": -1.32, "C2": 1.63, "C3": -1.41, "C4": -0.01, "C5": 0.34, "C6": -0.03, "C7": -0.02, "C8": -0.03, "C9": -0.02, "H1": -0.59, "H2": -0.61, "H3": 0.45, "H4": 0.11, "H5": 0.23, "H6": -0.6, "H7": -0.6, "H8": -0.6, "H9": -0.59, "H10": -0.6, "H11": 0.05, "H12": 0.05, "H13": -0.59, "H14": 0.06, "H15": -0.6, "H16": 0.05, "H17": -0.61, "B1": 0.68, "B2": 0.93, "B3": 0.61, "B4": 0.87, "B5": 1.1, "B6": 0.89, "B7": 0.64, "B8": 1.11, "B9": 0.93, "B10": 0.65}, "mean_basin_volumes_Å3": {"C": 10.2, "H": 9.1, "B": 6.0, "O": 18.3, "N": 13.7}}, "structure": {"cell": {"a": 6.942, "b": 9.495, "c": 12.169, "alpha": 104.86, "beta": 105.31, "gamma": 104.8}, "sites": [["C", "2i", 0.0296, 0.4778, 0.2614], ["C", "2i", 0.0415, 0.3943, 0.6764], ["C", "2i", 0.1383, 0.3978, 0.3514], ["C", "2i", 0.2134, 0.1382, 0.6067], ["C", "2i", 0.2355, 0.2205, 0.7247], ["C", "2i", 0.328, 0.0393, 0.5891], ["C", "2i", 0.3698, 0.2021, 0.8236], ["C", "2i", 0.4648, 0.0223, 0.6871], ["C", "2i", 0.4842, 0.1037, 0.8045], ["H", "2i", 0.0579, 0.1213, 0.3358], ["H", "2i", 0.0521, 0.2439, 0.9626], ["H", "2i", 0.1367, 0.3642, 0.8378], ["H", "2i", 0.1085, 0.1516, 0.5303], ["H", "2i", 0.1461, 0.4436, 0.4442], ["H", "2i", 0.1536, 0.5907, 0.1194], ["H", "2i", 0.2161, 0.952, 0.9324], ["H", "2i", 0.2677, 0.6378, 0.937], ["H", "2i", 0.2564, 0.7157, 0.7122], ["H", "2i", 0.2605, 0.0972, 0.1345], ["H", "2i", 0.3085, 0.9744, 0.497], ["H", "2i", 0.3846, 0.2651, 0.9152], ["H", "2i", 0.4082, 0.6449, 0.3757], ["H", "2i", 0.4117, 0.9097, 0.1181], ["H", "2i", 0.4816, 0.3516, 0.393], ["H", "2i", 0.4464, 0.0552, 0.3274], ["H", "2i", 0.4911, 0.4311, 0.1606], ["B", "2i", 0.0804, 0.8306, 0.8719], ["B", "2i", 0.0783, 0.2058, 0.28], ["B", "2i", 0.078, 0.2856, 0.068], ["B", "2i", 0.1131, 0.6542, 0.8804], ["B", "2i", 0.1154, 0.7054, 0.7499], ["B", "2i", 0.1404, 0.4835, 0.1531], ["B", "2i", 0.1972, 0.1992, 0.1674], ["B", "2i", 0.2999, 0.5201, 0.3051], ["B", "2i", 0.3323, 0.3438, 0.3139], ["B", "2i", 0.3334, 0.3939, 0.1829], ["O", "2i", 0.0202, 0.3644, 0.5694], ["N", "2i", 0.1276, 0.3251, 0.7504]], "relaxed_in": "r²SCAN+rVV10", "starting_structure": "a measured one from the Crystallography Open Database"}, "ground_state": {"method": "r²SCAN+rVV10", "program": "our DFT code", "energy_above_hull_meV_per_atom": 239, "magnetic_order": "none"}, "notes_on_the_results": {"notes": ["The basins leave out 3% of the cell, where the density is under 0.001 electrons per bohr³.", "The remaining notes are on the crystal's structure and ground state.", "Its volume ends 7% smaller than in the measured structure from which it began. The calculation leaves out thermal and zero-point expansion."]}, "run_times": {"this_property": ["Our DFT code, r²SCAN+rVV10 single point with Bader charges (76 atoms, 72 k-points): 53 s on 16 vCPUs (Intel Xeon)."]}}